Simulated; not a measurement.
{"formula": "GaAs", "space_group": "F-43m", "property": "point defect", "of": {"defect": "Ti on Ga's site"}, "method": {"name": "r²SCAN supercell at one k-point, searched from several starting structures in PBEsol, corrected for its size, and set against HSE06's band edges, with the energies of the states that are stable or nearly so from a larger supercell of 128 atoms", "program": "VASP 6.6.1, with our DFT code for the band edges and the permittivity, and pydefect 0.10.1 for the correction", "known_error": "Twenty-nine levels of Ti to Cu, nearly all in tetrahedral semiconductors, were 0.2 eV from measured ones on average, but both in gaps of over 3.5 eV were 0.8 too high; formation energies were 0.5 eV off for Schottky and Frenkel pairs, nearly all in halides, and a like calculation of neutral oxygen vacancies was 0.8 eV off; those tests had no larger supercell. This method failed a later check on 3d metals on a host atom's site, though it would have passed without the cases in Ge. It missed 8 of 35 measured levels, and we allowed at most a fifth. With each missed one put at a band edge, it was off by 19% of the gap on average, and a guess of mid-gap by 23%. That leaves out 10 more, which it hadn't been run for. Of the 19 in hosts other than Ge it missed 1, and was off by 10%, against that guess's 24%."}, "notes": ["Where Ti has a partly filled d or f shell, its levels are less sure, since r²SCAN misplaces such a shell."], "caution": "Some of these results are doubtful; see the notes after them.", "values": {"host_band_gap_eV": 1.35, "stable_charges": [1, 0, -1], "transition_levels": [{"charges": "+1/0", "above_valence_band_eV": 0.55, "below_conduction_band_eV": 0.8}, {"charges": "0/-1", "above_valence_band_eV": 1.17, "below_conduction_band_eV": 0.18}], "formation_energy_with_fermi_level_at_valence_band_top_eV": {"+1": 1.18, "0": 1.73, "-1": 2.9}, "formation_energy_with_fermi_level_in_mid_gap_eV": 1.73, "growth_for_these_energies": {"favours_the_defect": "most", "chemical_potentials_from_elements_at_0_K_eV": {"Ti": -2.12, "Ga": -0.91}, "in_equilibrium_with": ["solid TiAs from the Materials Project"]}, "unpaired_electrons": {"+1": 0, "0": 1, "-1": 2}, "capture_of_a_carrier": {"charge_before": 1, "captures": "electron", "zero_phonon_line_eV": 0.8, "relaxation_energy_eV": 0.11, "mean_phonon_energy_meV": 27, "huang_rhys_factor": 4.2, "classical_barrier_to_nonradiative_capture_eV": 1.04, "emission_peak_if_radiative_eV": 0.69, "emission_width_at_300_K_eV": 0.19}}, "measured": ["Measured on GaAs (F-43m): defect level above the valence band 0.6 eV (for Ti, donor, substitutional, DLTS).", "Measured on GaAs (F-43m): defect level above the valence band 1.29 eV (for Ti, acceptor (-/0), substitutional on cation site).", "Measured on GaAs (F-43m): defect level below the conduction band 1 eV (for Ti, donor, substitutional, DLTS and capacitance transient)."], "structure": {"cell": {"a": 5.666}, "sites": [["Ga", "4a", 0, 0, 0], ["As", "4c", 0.25, 0.25, 0.25]], "relaxed_in": "r²SCAN", "starting_structure": "a measured one from the Crystallography Open Database"}, "ground_state": {"method": "r²SCAN", "program": "our DFT code", "energy_above_hull_meV_per_atom": 0, "magnetic_order": "none"}, "notes_on_the_results": {"notes": ["Charges from +1 to −3 were calculated, in a supercell of 54 atoms whose images lie 12.0 Å apart. There, at one mean-value k-point, away from Γ, VASP relaxed 19 defect structures with PBEsol, and then, with r²SCAN, the best at each charge that the defect held. A relaxation stops, often at its first step in the second functional, once it is predicted to gain under 4 meV more in the first or 8 meV in the second, and that gain is counted. One that runs out of steps may have up to 50 meV left. The size correction (after Kumagai and Oba) uses a static permittivity of 13.6.", "Aligned by the mean electrostatic potential, HSE06's valence-band top lies 0.16 eV below r²SCAN's, and its conduction-band bottom 0.25 eV above r²SCAN's, whose gap is 0.94 eV with the supercell's settings. Unless it is said below, a deep level stays put while those edges move, so its depth changes by that edge's shift.", "With r²SCAN, VASP also relaxed the states that are stable or nearly so in a larger supercell, of 128 atoms whose images lie 16.0 Å apart, and corrected them likewise. That changed their energies by −0.06 eV at +1, −0.04 eV at 0 and −0.09 eV at −1. The results include those changes, while the structures, the relaxation that follows a capture and any other state's energy are the first cell's. Counting from the valence-band top, the first cell alone gave (+1/0) at 0.54 eV; (0/−1) at 1.22 eV.", "At a charge of +1, it has 4 As at 2.48 Å, where Ga had 4 As at 2.45 Å. At a charge of 0, with one unpaired electron and 85% of the atoms' spin on one Ti, it has 4 As at 2.51 Å, where Ga had 4 As at 2.45 Å. At a charge of −1, with two unpaired electrons and 84% of the atoms' spin on one Ti, it has 4 As at 2.50 to 2.53 Å, where Ga had 4 As at 2.45 Å.", "At a charge of +1 the defect can capture an electron from the conduction-band bottom, which frees 0.80 eV. The atoms then move, by 1.1 amu^½ Å in mass-weighted distance, and give 0.11 eV to phonons, so the emission peaks at 0.69 eV. Of that relaxation, 0.02 eV is the correction for the cell's size, mostly for the ions' polarisation beyond it. The motion and its forces are only those within the cell. By the forces that set off that motion, the phonons' mean energy is 27 meV, and so the Huang–Rhys factor is 4.2. That makes the band 0.13 eV wide at half its height in the cold, and 0.19 eV at 300 K. The two states' parabolas cross 1.0 eV up, which is the classical barrier to capture without light. Any error in HSE06's gap passes into these energies. Stiff modes rule the phonons' mean energy, so the Huang–Rhys factor is a lower bound. This isn't the light of a transition within Ti's own d or f shells, which wasn't calculated. In our tests in GaN, this method's emission peaks were 0.15 to 0.9 eV too low.", "With the Fermi level at the valence-band top, the formation energy is 5.49 eV at a charge of −2 and 8.12 eV at −3. By these runs those charges are never stable, and in a larger cell the defect may not keep them.", "The level (0/−1) lies inside r²SCAN's own conduction band, and would leave the gap if it moved with that edge to HSE06's. Each charge's spin was chosen at a k-point that splits degenerate levels, and in PBEsol unless another came close there, so a higher one may be the true one. Only the nearest neighbours are listed, so longer bonds may be left out.", "The functionals r²SCAN, HSE06 and DD-RSH-CAM agree that this defect can turn positive (a donor level) or negative (an acceptor level), and that it is stable at a charge of +1, 0 and −1. A level counts here however deep it is, and needn't dope the crystal. Of the levels that can be compared, (+1/0) differs most: r²SCAN, HSE06 and DD-RSH-CAM put it 41%, 28% and 4% of the way up their gaps, and differ by 37% of the gap. These results aren't independent: each hybrid starts from r²SCAN's structures and spins and tries no other charge, and r²SCAN takes HSE06's band edges.", "Across a series of dopants on Ga's site in this crystal, r²SCAN, HSE06 and DD-RSH-CAM mostly agree on the trend of the levels that all three give as values. Among 19 dopants, 142 pairs of those levels have the same charges and lie at least 5% of the gap apart in some functional, and all three put 128 of these pairs in the same order. That leaves out any level that one of them doesn't settle, on which they may agree less. On whether a dopant can turn positive, negative, both or neither anywhere in the gap, they agree for 26 of the 29 whose stable charges all three give.", "The remaining notes are on the crystal's structure and ground state.", "At its size, the gap in r²SCAN is typically 20 to 40% too narrow, by our tests, and can be under half the real one."]}, "run_times": {"this_property": ["Our DFT code, r²SCAN single point (2 atoms, 6×6×6 k-mesh): 3 s on 4 vCPUs (AMD EPYC).", "Our DFT code, HSE06 single point with band energies (2 atoms, 7×7×7 k-mesh, bands at 1 k-point): 8 s on 16 vCPUs (AMD EPYC).", "Our DFT code, r²SCAN single point with band energies (2 atoms, 7×7×7 k-mesh, bands at 4 k-points): 4 s on 4 vCPUs (AMD EPYC).", "Our DFT code, r²SCAN DFPT Γ-point phonons, permittivity and Born charges with their ground state (2 atoms, 8×8×8 k-mesh, further k-points of its own for the field's response): 16 s on 4 vCPUs (Intel Xeon).", "pydefect, finite-size charge corrections, 25 runs: 1 to 4 s each on 4 vCPUs (AMD EPYC), summing to 58 s.", "Its runs, timed or not, include those on the perfect crystal, and any on an element, but not those behind its hull of competing phases."]}}